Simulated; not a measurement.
{"formula": "LaFe4Cm3O12", "space_group": "Pm", "property": "orbital make-up of the electronic states", "method": {"name": "r²SCAN+U (U = 2.5 eV on Fe), with Löwdin's projections of the states", "program": "our DFT code", "known_error": "In our tests on eleven compounds of Cr to Ni, VASP's U, which acts on other orbitals than our DFT code's, gave the d states 1 to 9 points more of the valence edge, in one made the lowest empty state another band's, and moved the d states' centre up by up to 0.4 eV and the anion's p down by up to 0.6 in the five where those were compared, while another choice of orbitals often changes a share by 10 to 60% of itself."}, "notes": ["Our DFT code projects the states on free atoms' orbitals, made orthogonal by Löwdin's method, and our own script averages over energy, so counts and shares are approximate.", "A shell's centre is the mean energy of the middle 80% of its filled states, over all its element's atoms, and its marks are the means around their 10% and 90% points. Its count includes its share of the bonds, so a formally empty shell has one too.", "What a shell has below the lowest energy that is counted, as in the 2s bands of N, O and F, is left out, so its count can be short.", "Energies are from the valence-band top, and states are counted down to −12 eV. A shell may have gaps between its marks, so its centre is a mean and needn't be a level. Weight in a distant band can pull a mark far out, and the centre too.", "The U lowers the filled states of the shell that it acts on and raises the empty ones, so these figures depend on its size.", "In reality the 5f states of Cm are much changed by spin–orbit coupling and by correlation, which are left out, so their figures are only a rough guide.", "The shares of the highest filled and the lowest empty state are means over any states that are degenerate with them. Those within 0.3 eV can differ, since a flatter band nearby can outweigh that state.", "The rest of the states lies in shells that aren't named, such as most elements' outer s, or in no orbital, as between the atoms. Most metals' empty p shells aren't projected on, so their neighbours' counts and shares take in part of that weight.", "The d shells of La and Cm are wide enough to take in part of the neighbours' states, so their weight in the filled states can be too high.", "The f shell of La is empty in the free atom, so its count is mixed in from other states, and its weight in the filled states depends much on the projection.", "The remaining notes are on the crystal's structure and ground state.", "Nearly all the compounds of Cm from which the hull is built are copies of like elements' compounds, so a missing competing phase is likelier than usual.", "In our tests on oxides, the gap in r²SCAN with a U missed measured ones by 0.5 eV on average, and was about as often too wide as too narrow.", "With spin–orbit coupling a gap in r²SCAN+U is usually too narrow, so it needn't be nearer the real one than the gap without.", "r²SCAN+U can choose the wrong magnetic order, or give one to a crystal that really has none."], "structure": {"cell": {"a": 5.457, "b": 7.793, "c": 5.619, "beta": 90.14}, "sites": [["La", "1a", 0.0027, 0, 0.0074], ["Fe", "2c", 0.0107, 0.2515, 0.5532], ["Fe", "2c", 0.5135, 0.2521, 0.0508], ["Cm", "1a", 0.5258, 0, 0.4982], ["Cm", "1b", 0.0267, 0.5, 0.1078], ["Cm", "1b", 0.4987, 0.5, 0.6043], ["O", "1a", 0.1057, 0, 0.5708], ["O", "1a", 0.4338, 0, 0.0783], ["O", "1b", 0.6075, 0.5, 0.0213], ["O", "1b", 0.9181, 0.5, 0.5254], ["O", "2c", 0.2162, 0.3004, 0.8465], ["O", "2c", 0.3043, 0.3003, 0.3438], ["O", "2c", 0.7131, 0.2027, 0.7532], ["O", "2c", 0.8035, 0.2063, 0.2606]], "relaxed_in": "r²SCAN+U (U = 2.5 eV on Fe)", "starting_structure": "a guess, made by putting other elements into another crystal's structure, with its cell estimated from like compounds, by learned potentials and a fit to DFT's volumes"}, "values": {"filled_shells": {"La 5d": {"electrons_per_atom": 1.2, "centre_eV": -3.12, "lower_mark_eV": -5.3, "upper_mark_eV": -1.3}, "La 4f": {"electrons_per_atom": 0.2, "centre_eV": -2.13, "lower_mark_eV": -4.4, "upper_mark_eV": -0.6}, "Fe 3d": {"electrons_per_atom": 5.7, "centre_eV": -5.56, "lower_mark_eV": -6.6, "upper_mark_eV": -1.6}, "Cm 6d": {"electrons_per_atom": 1.2, "centre_eV": -3.17, "lower_mark_eV": -5.4, "upper_mark_eV": -1.1}, "Cm 5f": {"electrons_per_atom": 7.1, "centre_eV": -0.89, "lower_mark_eV": -2.2, "upper_mark_eV": -0.3}, "O 2p": {"electrons_per_atom": 5.0, "centre_eV": -2.6, "lower_mark_eV": -5.2, "upper_mark_eV": -0.6}}, "shares_within_0.3_eV_of_the_valence_band_top_percent": {"O 2p": 48, "Cm 5f": 41, "Fe 3d": 7, "Cm 6d": 2, "the rest": 2}, "shares_within_0.3_eV_of_the_conduction_band_bottom_percent": {"Fe 3d": 87, "O 2p": 8, "Cm 5f": 2, "Cm 6d": 1, "La 5d": 1, "the rest": 1}, "shares_of_the_highest_filled_state_percent": {"O 2p": 53, "Cm 5f": 35, "Fe 3d": 8, "Cm 6d": 1, "the rest": 2}, "shares_of_the_lowest_empty_state_percent": {"Fe 3d": 84, "O 2p": 6, "Cm 6d": 4, "Cm 5f": 2, "La 5d": 2, "La 4f": 1, "the rest": 2}, "other_spins_edge_below_the_valence_band_top_eV": 0.05, "other_spins_edge_above_the_conduction_band_bottom_eV": 0.01, "top_and_bottom_have_opposite_spins": true}, "ground_state": {"method": "r²SCAN+U", "program": "our DFT code", "energy_above_hull_meV_per_atom": 3, "magnetic_order": "ferrimagnetic"}, "run_times": {"this_property": ["Our DFT code, r²SCAN+U single point with density of states (20 atoms, 100 k-points, 700-point k-mesh for the density of states, spin-polarised): 8.6 min on 16 vCPUs (Intel Xeon)."]}}